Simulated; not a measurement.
{"formula": "C8H5Cl2NO2S4", "space_group": "P-1", "property": "band gap", "method": {"name": "HSE06, without phonons or spin–orbit coupling, but for the values that name the coupling", "program": "dft", "known_error": ""}, "notes": ["Coordinates of k are in the reciprocal axes of the conventional cell."], "values": {"band_gap_eV": 2.97, "gap_type": "indirect, but nearly direct", "valence_top_at": "Γ", "conduction_bottom_at": "zone-boundary point k = (0.5, 0.5, 0)", "least_direct_gap_eV": 2.98, "least_direct_gap_at": "Γ", "band_gap_with_spin_orbit_eV": 2.97}, "structure": {"cell": {"a": 7.634, "b": 8.015, "c": 10.053, "alpha": 85.49, "beta": 88.16, "gamma": 84.46}, "sites": [["C", "2i", 0.0414, 0.2245, 0.1993], ["C", "2i", 0.1437, 0.7494, 0.835], ["C", "2i", 0.1748, 0.7229, 0.9687], ["C", "2i", 0.2287, 0.6688, 0.5043], ["C", "2i", 0.2588, 0.6325, 0.637], ["C", "2i", 0.2882, 0.4566, 0.6821], ["C", "2i", 0.4097, 0.9976, 0.7957], ["C", "2i", 0.4327, 0.8309, 0.7339], ["H", "2i", 0.2983, 0.0761, 0.7519], ["H", "2i", 0.3865, 0.9841, 0.9034], ["H", "2i", 0.4783, 0.8498, 0.6301], ["H", "2i", 0.4723, 0.9367, 0.2231], ["H", "2i", 0.467, 0.2564, 0.2149], ["O", "2i", 0.1015, 0.1988, 0.3112], ["O", "2i", 0.3216, 0.3983, 0.7953], ["N", "2i", 0.2659, 0.7546, 0.7288], ["S", "2i", 0.002, 0.7272, 0.0834], ["S", "2i", 0.1881, 0.2394, 0.0582], ["S", "2i", 0.2213, 0.5085, 0.4012], ["S", "2i", 0.2647, 0.3202, 0.5512], ["Cl", "2i", 0.1922, 0.8667, 0.4315], ["Cl", "2i", 0.374, 0.6774, 0.0405]], "relaxed_in": "r²SCAN+rVV10", "starting_structure": "a measured one from the Crystallography Open Database"}, "ground_state": {"method": "r²SCAN+rVV10", "program": "dft", "energy_above_hull_meV_per_atom": 315, "band_gap_eV": 2.23, "magnetic_order": "none"}, "notes_on_the_results": {"notes": ["Spin–orbit coupling doesn't change the gap in r²SCAN on this structure, and so is taken not to change HSE06's.", "The remaining notes are on the crystal's structure and ground state.", "Its volume ends 6% smaller than in the measured structure from which it began. The calculation leaves out thermal and zero-point expansion."]}, "run_times": {"this_property": ["HSE06 single point with band energies (44 atoms, 18 k-points, bands at 6 k-points): 39 s on 32 vCPUs (Intel Xeon).", "r²SCAN single point, 2 runs (44 atoms): 10 s (18 k-points) and 28 s (64 k-points) on 16 vCPUs (Intel Xeon).", "r²SCAN single point with band energies, 3 runs (44 atoms, 18 k-points): from 13 s (bands at 15 k-points) to 51 s (bands at 94 k-points) on 16 vCPUs (Intel Xeon), summing to 87 s.", "r²SCAN+SOC single point with band energies (44 atoms, 18 k-points, with a search for the band edges over many further k-points): 24 s on 16 vCPUs (Intel Xeon).", "Together these used 61 vCPU-minutes.", "Of these, the runs added for a study of the band edges with spin–orbit coupling (methods run: r²SCAN, r²SCAN+SOC) used 40 vCPU-minutes.", "A calculation may also rest on runs that weren't added for it."]}}